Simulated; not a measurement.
{"formula": "SrPdAuSi2", "space_group": "I-4m2", "property": "plasma frequency and Fermi velocity", "method": {"name": "r²SCAN", "program": "The DFT code and BoltzTraP2 26.3.1", "known_error": "In our tests on 28 metals, its plasma frequencies missed the measured ones by 13% in the median and were mostly too high, most of all in the magnets Fe and FeSn, at 1.7 and 2.6 times the measured."}, "notes": ["BoltzTraP2 interpolated the bands from 180 irreducible k-points. The sums over the Fermi surface are at 300 K, without spin–orbit coupling. The plasma frequency is Drude's, unscreened. All electrons are taken to have one mean free path λ, which isn't calculated. Correlations that make electrons heavier are left out."], "structure": {"cell": {"a": 4.371, "c": 9.999}, "sites": [["Sr", "2a", 0, 0, 0], ["Pd", "2c", 0, 0.5, 0.25], ["Au", "2d", 0, 0.5, 0.75], ["Si", "4e", 0, 0, 0.3787]], "relaxed_in": "r²SCAN", "starting_structure": "a calculated one, made by putting other elements into a structure from the Materials Project or the Crystallography Open Database and relaxing it with the learned potential PET-OMat"}, "values": {"plasma_frequency_eV": 5.29, "rms_fermi_velocity_1e5_m_per_s": 6.94, "resistivity_times_mean_free_path_1e-16_ohm_m2": 13.0, "lowest_plasma_frequency_eV": 5.07, "highest_plasma_frequency_eV": 5.7, "resistivity_times_mean_free_path_along_best_axis_1e-16_ohm_m2": 11.4, "resistivity_times_mean_free_path_along_worst_axis_1e-16_ohm_m2": 13.9}, "ground_state": {"method": "r²SCAN", "program": "dft", "energy_above_hull_meV_per_atom": 19, "magnetic_order": "none"}, "notes_on_the_results": {"notes": ["The plasma frequency is 5.07 eV in the ab plane and 5.70 along c, with a root mean square of 5.29. On their own k-mesh, these sums have 0.42 states per eV and atom at the Fermi level.", "The resistivity times λ is 13.9 × 10⁻¹⁶ Ω m² in the ab plane and 11.4 along c, with a harmonic mean of 13.0."]}, "run_times": {"this_property": ["r²SCAN single point with band energies, 3 runs (5 atoms, 512 k-points): from 20 s (bands at 89 k-points) to 33 s (bands at 320 k-points) on 4 vCPUs (AMD EPYC), summing to 76 s.", "BoltzTraP2, band interpolation and Boltzmann transport, 2 runs (5 atoms, 4 bands): 9 s (89 irreducible k-points) and 9 s (180 irreducible k-points) on 4 vCPUs (Intel Xeon).", "Together these used 6.3 vCPU-minutes."]}}